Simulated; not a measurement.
{"formula": "SrGa2Se2S2", "space_group": "Cccm", "property": "dielectric response", "method": {"name": "r²SCAN perturbation theory for the field, and r²SCAN+rVV10 finite displacements for the vibrations, at 0 K", "program": "dft", "known_error": "In our tests against measurements, in r²SCAN, electronic permittivities of main-group and closed-shell compounds were typically 4% too high (65 crystals), and static ones under 20 were 4% off (85, mostly measured at room temperature)."}, "notes": ["The indices and the reflectance, at normal incidence, hold well below the gap and above the vibrations, and the polarisability is by Clausius and Mossotti's relation. A single permittivity is a mean over directions, and the single index and the reflectance follow from the mean electronic permittivity. The principal indices are listed lowest first, and the birefringence is their spread.", "Tensors have x along a and y in the plane of a and b, and a Born tensor is that of the atom at its site's listed position, with a row for each direction of the field.", "The listed frequencies are harmonic, at Γ and transverse, with each degenerate set given once. Stability away from Γ wasn't calculated.", "The remaining notes are on the crystal's structure and ground state.", "The gap in r²SCAN+rVV10 is typically 20 to 30% too narrow, by our tests."], "structure": {"cell": {"a": 6.145, "b": 10.638, "c": 10.711}, "sites": [["Sr", "4a", 0, 0, 0.25], ["Ga", "8l", 0.0061, 0.2637, 0], ["Se", "8k", 0.25, 0.25, 0.3296], ["S", "8l", 0.2292, 0.0873, 0]], "relaxed_in": "r²SCAN+rVV10", "starting_structure": "a calculated one, made by putting other elements into a structure from the Materials Project or the Crystallography Open Database and relaxing it with the learned potential PET-OMat"}, "values": {"static_permittivity": 9.24, "electronic_permittivity": 5.32, "ionic_permittivity": 3.92, "refractive_index": 2.31, "principal_refractive_indices": [2.145, 2.277, 2.484], "birefringence": 0.339, "reflectance_below_the_gap": 0.156, "electronic_polarisability_Å3_per_formula_unit": 24.7, "static_permittivity_tensor": [[10.8, 0, 0], [0, 7.77, 0], [0, 0, 9.11]], "electronic_permittivity_tensor": [[6.17, 0, 0], [0, 4.6, 0], [0, 0, 5.18]], "born_charges_e": [{"site": "Sr", "mean": 2.56, "tensor": [[1.95, 0, 0], [0, 2.94, 0], [0, 0, 2.8]]}, {"site": "Ga", "mean": 2.55, "tensor": [[3.58, 0.2, 0], [0.02, 1.86, 0], [0, 0, 2.22]]}, {"site": "Se", "mean": -1.79, "tensor": [[-2.07, -0.28, 0], [-0.29, -1.32, 0], [0, 0, -2.0]]}, {"site": "S", "mean": -2.04, "tensor": [[-2.49, -0.16, 0], [-0.24, -2.01, 0], [0, 0, -1.62]]}], "infrared_active_frequencies_cm-1": [55, 62, 80, 99, 111, 147, 153, 195, 205, 213, 252, 282, 282, 342, 343], "permittivity_that_each_adds": [0.08, 0.09, 0.27, 0.49, 0.21, 0.04, 0.42, 0.41, 0.39, 0.06, 0.41, 0.65, 0.03, 0.12, 0.25], "other_optical_frequencies_cm-1": [53, 61, 77, 78, 94, 110, 115, 121, 129, 141, 166, 170, 174, 175, 186, 209, 218, 259, 265, 287, 294, 294, 379, 383], "highest_polar_longitudinal_frequency_cm-1": 373}, "ground_state": {"method": "r²SCAN+rVV10", "program": "dft", "energy_above_hull_meV_per_atom": 15, "magnetic_order": "none"}, "notes_on_the_results": {"notes": ["Of the 3.92 that the ions add to the mean permittivity, 0.65 comes from the vibration at 282 cm⁻¹ (kinetic energy 74% S and 25% Ga), 0.49 from that at 99 cm⁻¹ (73% Sr and 17% Se) and 0.42 from that at 153 cm⁻¹ (54% Se and 32% Sr). The lowest vibration that adds 0.1 or more is at 80 cm⁻¹ (52% Sr, 32% Ga and 11% S), and adds 0.27. The polar vibrations' mean frequency, weighted by what each adds and taken over inverse squares, is 141 cm⁻¹. That leaves out those under 62 cm⁻¹, which together add only 0.08.", "The lowest optical vibration's kinetic energy is 69% Sr and 27% Se, and the highest one's 77% S and 22% Ga.", "The structure's symmetry forbids piezoelectricity."]}, "run_times": {"this_property": ["r²SCAN+rVV10 finite-difference Γ-point phonons with their ground state (14 atoms, 48 k-points): 83 s on 16 vCPUs (AMD EPYC).", "r²SCAN DFPT permittivity and Born charges with their ground state (14 atoms, 48 k-points, further k-points of its own for the field's response): 36 s on 16 vCPUs (AMD EPYC).", "Together these used 32 vCPU-minutes."]}}